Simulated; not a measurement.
{"formula": "RaMg2Bi2", "space_group": "P-3m1", "property": "spin–orbit splittings at the band edges", "method": {"name": "r²SCAN with spin–orbit coupling", "program": "dft", "known_error": "In our tests on 11 semiconductors with no atom heavier than tellurium, r²SCAN's split-off energies were typically 5% under the measured ones (in Carrier and Wei, arXiv:cond-mat/0403409), while its gaps are usually too narrow, and its spin splittings have had only one test against measurement (Sakano et al., arXiv:1205.3005)."}, "notes": ["The bands, and so the gap, were made self-consistent with spin–orbit coupling, with no atom moved.", "The crystal has an inversion, which with time reversal keeps every level twofold, so no band's spins are split.", "The remaining notes are on the crystal's structure and ground state.", "Nearly all the compounds of Ra from which the hull is built are copies of like elements' compounds, so a missing competing phase is likelier than usual.", "The ground state's two gaps alone don't show whether spin–orbit coupling has inverted the bands.", "Without spin–orbit coupling, the gap in r²SCAN+rVV10 of a compound of Pb, Bi or Po can be far wider than the real one, as it is in PbTe and Bi₂Te₃.", "With spin–orbit coupling a gap in r²SCAN+rVV10 is usually too narrow, unless the bands are inverted, so it needn't be nearer the real one than the gap without."], "caution": "Some of these results are doubtful; see the notes after them.", "structure": {"cell": {"a": 4.895, "c": 8.47}, "sites": [["Ra", "1a", 0, 0, 0], ["Mg", "2d", "1/3", "2/3", 0.3802], ["Bi", "2d", "1/3", "2/3", 0.7288]], "relaxed_in": "r²SCAN+rVV10", "starting_structure": "a guess, made by putting other elements into another crystal's structure, with its cell estimated from like compounds, by learned potentials and a fit to DFT's volumes"}, "values": {"r²SCAN_gap_without_the_coupling_eV": 0.87, "r²SCAN_gap_with_the_coupling_eV": 0.31, "valence_top_at": "Γ", "conduction_bottom_at": "Γ", "valence_spin_splitting_meV": 0, "valence_spin_splitting_coefficient_α_eV_Å": 0, "conduction_spin_splitting_meV": 0, "conduction_spin_splitting_coefficient_α_eV_Å": 0}, "ground_state": {"method": "r²SCAN+rVV10", "program": "dft", "energy_above_hull_meV_per_atom": 0, "magnetic_order": "none"}, "notes_on_the_results": {"notes": ["In so narrow a gap the coupling may have inverted the bands, which this calculation doesn't check.", "Without the coupling, the valence edge at Γ has three levels within 140 meV. With it, the second pair of levels there lies 84 meV lower than the first, and the third 1.07 eV lower. The closest fit to one threefold level has a split-off energy of 1.02 eV. That doesn't count as a value, since without the coupling another level lies 869 meV lower, and the coupling here may be strong enough to mingle the two.", "Without the coupling, the conduction edge isn't a threefold level that lies clear of the other bands, so it gets no split-off energy."]}, "run_times": {"this_property": ["r²SCAN single point, 2 runs (5 atoms): 7 s (75 k-points) and 10 s (288 k-points) on 4 vCPUs (Intel Xeon).", "r²SCAN single point with band energies, 2 runs (5 atoms, 196 k-points): 11 s (bands at 4 k-points) and 26 s (bands at 125 k-points) on 4 vCPUs (Intel Xeon).", "r²SCAN+SOC single point with band energies (5 atoms, 144 k-points, with a search for the band edges over many further k-points): 61 s on 16 vCPUs (Intel Xeon).", "Together these used 20 vCPU-minutes."]}}